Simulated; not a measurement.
{"formula": "Cd2SiO4", "space_group": "Fddd", "property": "relaxed structure and ground state", "method": {"name": "B3LYP", "program": "dft", "in_general": "The crystal is relaxed with density functional theory in a plane-wave PAW code, using B3LYP, a hybrid functional that was fitted to molecules, with a fifth of exact exchange, with spin. DFT starts from a learned potential's guess (PET-MAD or PET-OMat) where that lies near the starting structure, and from the starting structure too where the guess goes far. A few collinear magnetic orders are tried wherever a moment survives, and the relaxation keeps the starting symmetry unless such an order lowers it. All this is at 0 K, for perfectly ordered crystals, without zero-point energy, spin–orbit coupling, a Hubbard U or long-range dispersion forces. Here r²SCAN relaxes each crystal first and searches its magnetic orders. B3LYP then relaxes it again on a coarser k-mesh, and its energy is corrected to the usual mesh by the change that r²SCAN shows between the two. In HSE06, where we tested it, that leaves an error of about 2 meV per atom in an insulator, and up to 20 in a metal. Where both functionals give a crystal no moments and a gap of over 0.15 eV, and r²SCAN shows that the coarser mesh displaces its structure, that is corrected in the same way."}, "values": {"volume_Å3_per_atom": 12.99, "density_g_per_cm3": 5.79, "formation_energy_eV_per_atom": -2.0, "band_gap_eV": 3.43, "least_direct_gap_eV": 3.51, "magnetic_order": "none"}, "structure": {"origin_choice": 2, "cell": {"a": 6.116, "b": 10.025, "c": 11.866}, "sites": [["Cd", "16f", 0.125, 0.4386, 0.125], ["Si", "8a", 0.125, 0.125, 0.125], ["O", "32h", 0.029, 0.2731, 0.4488]], "relaxed_in": "B3LYP", "starting_structure": "a calculated one from the Materials Project", "before_relaxation": {"space_group": "Fddd", "origin_choice": 2, "cell": {"a": 6.018, "b": 9.836, "c": 11.923}, "sites": [["Cd", "16f", 0.125, 0.4408, 0.125], ["Si", "8a", 0.125, 0.125, 0.125], ["O", "32h", 0.0307, 0.2712, 0.4487]]}}, "notes_on_the_results": {"notes": ["Relaxed Cd₂SiO₄: space group Fddd, 14 atoms in the primitive cell, 12.99 Å³ per atom, 5.79 g/cm³", "Neighbours: Cd has 6 O (2 at 2.21, 2 at 2.44 and 2 at 2.48 Å) [distorted CdO₆ trigonal prism]. Si has 4 O at 1.64 Å [SiO₄ tetrahedron, angles 103 to 116°]. O has 1 Si at 1.64 Å and 3 Cd (1 at 2.21, 1 at 2.44 and 1 at 2.48 Å). The shortest Cd–Si distance is 3.14 Å and Cd–Cd 3.31 Å.", "Formation energy: −2.000 eV per atom, from hcp Cd (space group P6_3/mmc), Si (space group Fd-3m) and O₂ molecules.", "Magnetism: no moments.", "r²SCAN had relaxed the crystal to 12.51 Å³ per atom.", "Band gap (B3LYP): 3.43 eV, indirect, from a point near k = (0, 0, 0.67) to Γ. The least direct gap is 3.51 eV, at Γ. On this structure r²SCAN's gap is 2.07 eV, and its least direct gap is 2.15 eV. Here k is in the reciprocal axes of the conventional cell."]}, "run_times": {"this_calculation": ["r²SCAN single point, 3 runs (14 atoms): from 4 s (32 k-points) to 14 s (63 k-points, spin-polarised) on 4 vCPUs, summing to 31 s.", "r²SCAN single point (14 atoms, 245 k-points): 3 s on one H100 GPU.", "r²SCAN relaxation (14 atoms, 63 k-points, 5 steps): 9 s on 4 vCPUs (AMD EPYC 9R45).", "B3LYP relaxation (14 atoms, 32 k-points, 6 steps): 31 s on 16 vCPUs (AMD EPYC).", "r²SCAN single point with band energies (14 atoms, 63 k-points, bands at 89 k-points): 7 s on 16 vCPUs (Intel Xeon).", "r²SCAN single point with band energies (14 atoms, 63 k-points, bands at 12 k-points): 7 s on 4 vCPUs (Intel Xeon).", "B3LYP single point with band energies (14 atoms, 63 k-points, bands at 1 k-point): 17 s on 16 vCPUs (AMD EPYC).", "Together these used 18 vCPU-minutes and 3 s of an H100."]}}